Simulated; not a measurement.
{"formula": "Rb3LaPm2S6", "space_group": "C2/m", "property": "relaxed structure and formation energy", "method": {"name": "r²SCAN+rVV10", "program": "our DFT code"}, "notes": ["A learned potential took the relaxation's first steps, and DFT finished it. No distortion of lower symmetry was looked for, except any that an order of spins or orbitals brings, so the crystal may be unstable against one.", "The hull is built from a list of measured and predicted phases of these elements, in the same method. Most of those were relaxed by a learned potential and then loosely by DFT, which in a few left the potential's cell as it was.", "The density takes Pm's mass number as 145.", "A label such as Rb1 counts that element's sites, in the structure's order.", "The formation energy is relative to bcc Rb, double hcp La, double hcp Pm and orthorhombic S₈.", "Our list of phases has no other structure of this formula, so none was compared.", "Pm is calculated as trivalent, with its 4f electrons held in the core, so their moment and levels are left out. Its PAW file is pslibrary's, regenerated with an added f projector that was set by agreement with VASP.", "Holding 4f in the core leaves false steps in formation energy from one lanthanide to the next. The energy above the hull mostly cancels these steps. A frozen 4f shell overstates the lanthanides' contraction. In our r²SCAN tests against measured cells, insulators' volumes were typically 2% too large with Pr or Nd and 1 to 2% too small with Dy to Tm, against 0.5% too large with Y, La or Lu.", "Promethium has no stable isotope, so this crystal is radioactive.", "The gap in r²SCAN+rVV10 is usually too narrow, but the 4f levels that are left out, above all Pr's and Tb's, can really lie inside a wide gap, and make the real one narrower still."], "values": {"formation_energy_eV_per_atom": -2.159, "energy_above_hull_meV_per_atom": 1, "band_gap_eV": 2.67, "gap_is_direct": false, "least_direct_gap_eV": 2.9, "density_g_per_cm3": 4.16, "volume_Å3_per_atom": 29.18, "magnetic_order_without_4f_moments": "none", "dimensions_of_bonding": 3, "is_polar": false, "nearest_neighbours_Å": {"Pm–S": 2.85, "La–S": 2.9, "Rb–S": 3.31}, "neighbours": {"Rb1": "6 S (2 at 3.31 and 4 at 3.35 Å) [RbS₆ octahedron, angles 78 to 102°]", "Rb2": "6 S (2 at 3.31 and 4 at 3.35 Å) [RbS₆ octahedron, angles 77 to 102°]", "La": "6 S at 2.90 Å [LaS₆ octahedron, angles 85 to 95°]", "Pm": "6 S at 2.85 Å [PmS₆ octahedron, angles 85 to 94°]", "S1": "2 Pm at 2.85 Å, 1 La at 2.90 Å and 3 Rb (1 at 3.31 and 2 at 3.35 Å)", "S2": "2 Pm at 2.85 Å, 1 La at 2.90 Å and 3 Rb (1 at 3.31 and 2 at 3.35 Å)"}, "lowest_mixture_of_other_formulas": [{"formula": "RbPmS2", "space_group": "R-3m", "share_of_atoms": 0.667, "formation_energy_eV_per_atom": -2.145, "structure_is_by_analogy": true}, {"formula": "RbLaS2", "space_group": "R-3m", "share_of_atoms": 0.333, "formation_energy_eV_per_atom": -2.191, "structure_is_from": "the Materials Project"}], "energy_above_that_mixture_meV_per_atom": 1}, "structure": {"cell": {"a": 7.284, "b": 12.618, "c": 7.996, "beta": 107.68}, "sites": [["Rb", "2a", 0, 0, 0], ["Rb", "4g", 0, 0.3339, 0], ["La", "2d", 0, 0.5, 0.5], ["Pm", "4h", 0, 0.1667, 0.5], ["S", "4i", 0.2275, 0, 0.6995], ["S", "8j", 0.2361, 0.3305, 0.6995]], "relaxed_in": "r²SCAN+rVV10", "before_relaxation": {"source": "a calculated one from the Alexandria database", "space_group": "C2/m", "cell": {"a": 7.338, "b": 12.708, "c": 8.085, "beta": 107.61}, "sites": [["Rb", "2a", 0, 0, 0], ["Rb", "4g", 0, 0.3337, 0], ["La", "2d", 0, 0.5, 0.5], ["Pm", "4h", 0, 0.1667, 0.5], ["S", "4i", 0.2267, 0, 0.6965], ["S", "8j", 0.2349, 0.3306, 0.6965]]}}, "notes_on_the_results": {"notes": ["Through its 6 S, La shares edges with 6 Pm. Through its 6 S, Pm shares edges with 3 La and 3 Pm. That count leaves out Rb.", "No moments survive from a start with parallel spins.", "The band gap is indirect, from Γ to the zone-boundary point k = (0, 1, 0). The least direct gap lies at a point near k = (0.52, 0.34, −0.45). Here k is in the reciprocal axes of the conventional cell."], "on_the_method": {"known_error": "On compounds with a large volume per atom in our tests, it missed measured formation enthalpies by 0.06 eV per atom and volumes by 1.7% on average. Its competing phases and elements may have used any of our builds. Put on one zero, their energies agreed within 0.13 meV per atom in nine of ten, but about one magnetic run in fifty ended in another state."}}, "run_times": {"relaxation_and_ground_state": ["The learned potential PET-OMat, first guess at the structure, which DFT may not use (12 atoms): 5 s on 4 vCPUs (AMD EPYC).", "Our DFT code, r²SCAN+rVV10 single point (12 atoms, 24 k-points, spin-polarised): 20 s on 4 vCPUs (Intel Xeon).", "Our DFT code, r²SCAN+rVV10 single point (12 atoms, 108 k-points): 10 s on 16 vCPUs (Intel Xeon).", "Our DFT code, r²SCAN+rVV10 relaxation (12 atoms, 24 k-points, 4 steps): 11 s on 16 vCPUs (Intel Xeon).", "Our DFT code, r²SCAN+rVV10 single point with band energies, 3 runs (12 atoms, 30 k-points): from 5 s (bands at 47 k-points) to 10 s (bands at 69 k-points) on 16 vCPUs (Intel Xeon), summing to 23 s.", "Together these used 13 vCPU-minutes."]}}